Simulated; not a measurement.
{"formula": "MgB4", "space_group": "Pnma", "property": "band gap's change with temperature", "method": {"name": "the non-adiabatic theory of Allen, Heine and Cardona, with r²SCAN's electrons and harmonic phonons from displaced atoms in a supercell, and a learned potential's thermal expansion", "program": "VASP 6.6.1, with our DFT code for the Born charges, the electronic permittivity and the expansion's effect on the gap; UPET 0.3.1 for the learned potentials; phonopy 4.13.0 to test the phonons; and our own scripts for the force constants, the longest polar waves, Fröhlich's estimate and the expansion", "known_error": "In our tests on tetrahedral group IV, III–V and II–VI semiconductors, 12 slopes near 300 K were typically 12% off measurement, mostly too gentle, and 15 zero-point shifts 40% off (most against the values in Miglio et al., arXiv:2011.12765), mostly too large in size, but other crystals may err far more: in LiH the method missed nearly all of the gap's measured fall from 0 to 300 K."}, "notes": ["Each shift, and each change of the cell, is from the static crystal, whose atoms are at rest. A band edge's shift is positive upward in energy. The edges' wave vectors are the ground state's, and a real or warm crystal may order its valleys otherwise. Excitons, spin–orbit coupling and the phonons' anharmonicity are left out.", "The thermal expansion is by the quasi-harmonic approximation to first order, in the learned potential PET-OMAD, on a structure that the potential relaxed and DFT didn't. Its strains are put on the cell that is given, and DFT gives their effect on the gap.", "Such potentials' expansions are typically 10 to 20% off measurement, and sometimes far more, and they often err on which axis expands more.", "The phonons were calculated in one supercell, of 160 atoms and with one wave vector for its electrons, and interpolated to a mesh of 16×16×12, with a correction for longer polar waves.", "Fröhlich's binding, αħω, is what the field of the polar phonons alone would give a carrier at its band edge, and is only for comparison. Its mass is the square of the mean of √m over directions and over the edge's bands, a polar phonon's energy from the edge.", "A band edge's k is in the reciprocal vectors of the cell that is given.", "The gap at 300 K is the ground state's gap plus the shift, so it has that gap's error."], "caution": "Some of these results are doubtful; see the notes after them.", "structure": {"cell": {"a": 5.483, "b": 4.38, "c": 7.398}, "sites": [["Mg", "4c", 0.043, 0.25, 0.1386], ["B", "4c", 0.0521, 0.25, 0.6478], ["B", "4c", 0.2214, 0.25, 0.8477], ["B", "8d", 0.1328, 0.0581, 0.4372]], "relaxed_in": "r²SCAN", "starting_structure": "a measured one from the Crystallography Open Database"}, "values": {"slope_at_300_K_meV_per_K": -0.19, "zero_point_shift_meV": -103, "shift_at_300_K_meV": -135, "change_from_0_to_300_K_meV": -32, "band_gap_at_300_K_in_r²SCAN_eV": 0.31, "by_vibrations_at_a_fixed_lattice": {"slope_at_300_K_meV_per_K": -0.16, "zero_point_shift_meV": -88, "shift_at_300_K_meV": -113}, "by_thermal_expansion": {"slope_at_300_K_meV_per_K": -0.03, "zero_point_shift_meV": -15, "shift_at_300_K_meV": -21}, "valence_edge_at_a_fixed_lattice": {"at": "Γ", "slope_at_300_K_meV_per_K": -0.01, "zero_point_shift_meV": 4, "shift_at_300_K_meV": 2}, "conduction_edge_at_a_fixed_lattice": {"at": "a point near k = (0.34, 0, 0.47)", "slope_at_300_K_meV_per_K": -0.16, "zero_point_shift_meV": -84, "shift_at_300_K_meV": -111}, "frohlich_coupling": {"hole": 0.55, "electron": 0.73}, "frohlich_binding_meV": {"hole": 18, "electron": 26}, "frohlich_mass_m_e": {"hole": 0.33, "electron": 0.69}, "mean_electronic_permittivity": 10.5, "mean_static_permittivity": 22.1, "mean_polar_phonon_meV": 34, "mean_phonon_meV": 74, "rms_displacement_along_one_axis_pm": {"B": {"0 K": 5.2, "300 K": 6.2}, "Mg": {"0 K": 5.9, "300 K": 9.5}}, "volume_change_in_a_learned_potential_percent": {"0 K": 1.09, "300 K": 1.2}, "axes_change_at_300_K_in_a_learned_potential_percent": {"a": 1.1, "b": 0.49, "c": -0.39}}, "ground_state": {"method": "r²SCAN", "program": "our DFT code", "energy_above_hull_meV_per_atom": 0, "band_gap_eV": 0.45, "magnetic_order": "none"}, "notes_on_the_results": {"notes": ["A second learned potential, PET-MAD, gives its own expansion, likewise of a structure that it relaxed, which moves the gap by −6 meV at 0 K and −6 meV at 300 K, with a slope of +0.005 meV/K.", "Halving that mesh moves the shifts at 0 and 300 K by 13 and 8 meV, and the slope by 0.03 meV/K.", "The conduction edge's shift was taken 0.04 Å⁻¹ from it, at the nearest point that the sums' meshes hold, which makes it less sure.", "In VASP's runs for the vibrations, the gap between the wave vectors of the ground state's edges is 0.44 eV before any shift.", "The remaining notes are on the crystal's structure and ground state.", "In r²SCAN, a gap as narrow as this crystal's is often half the real one, or less."]}, "run_times": {"this_property": ["Our DFT code, r²SCAN single point, 8 runs (20 atoms): from 4 s (120 k-points) to 15 s (224 k-points) on 4 vCPUs, summing to 87 s.", "Our DFT code, r²SCAN DFPT permittivity and Born charges with their ground state (20 atoms, 120 k-points, 1,568-point k-mesh for the field's response in a reduced basis): 89 s on 16 vCPUs (AMD EPYC).", "The learned potential PET-OMAD, relaxation, and quasi-harmonic phonons in supercells (20-atom unit cell): 3.3 min on 4 vCPUs (Intel Xeon).", "Our DFT code, r²SCAN single point with band energies, 7 runs (20 atoms, 120 k-points, bands at 44 k-points): 3 to 7 s each on 16 vCPUs (AMD EPYC), summing to 33 s.", "Our DFT code, r²SCAN single point with band energies (20 atoms, 120 k-points, bands at 1 k-point): 10 s on 4 vCPUs (AMD EPYC).", "The learned potential PET-MAD, relaxation, and quasi-harmonic phonons in supercells (20-atom unit cell): 4.8 min on 4 vCPUs (Intel Xeon)."]}}